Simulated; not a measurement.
{"formula": "K3Mn(CO3)(PO4)", "space_group": "P2_1/m", "property": "band gap", "method": {"name": "HSE06, without phonons or spin–orbit coupling", "program": "dft"}, "notes": ["Whether the gap is direct is judged in the zone of the magnetic cell, which is twice as large as the crystal's primitive cell and folds its bands.", "Excitations within a partly filled d shell can absorb light far below this gap.", "The remaining notes are on the crystal's structure and ground state.", "r²SCAN+U can choose the wrong magnetic order, or give one to a crystal that really has none."], "structure": {"cell": {"a": 5.643, "b": 6.937, "c": 9.572, "beta": 90.44}, "sites": [["K", "2e", 0.2436, 0.25, 0.4279], ["K", "4f", 0.2571, 0.5082, 0.7823], ["Mn", "2e", 0.7623, 0.25, 0.8565], ["C", "2e", 0.7458, 0.25, 0.5775], ["P", "2e", 0.2687, 0.25, 0.0829], ["O", "2e", 0.0847, 0.25, 0.9635], ["O", "2e", 0.5519, 0.25, 0.6496], ["O", "2e", 0.5204, 0.25, 0.0194], ["O", "2e", 0.7403, 0.25, 0.4437], ["O", "2e", 0.9451, 0.25, 0.6456], ["O", "4f", 0.2394, 0.0694, 0.1754]], "relaxed_in": "r²SCAN+U (U = 1.7 eV on Mn)", "starting_structure": "a calculated one from the Materials Project"}, "values": {"band_gap_eV": 5.11, "gap_type": "direct", "least_direct_gap_eV": 5.11, "sizes_of_the_largest_moments_within_atomic_spheres_μB": {"Mn": 4.2}}, "ground_state": {"method": "r²SCAN+U", "program": "dft", "energy_above_hull_meV_per_atom": 0, "band_gap_eV": 4.08, "magnetic_order": "antiferromagnetic"}, "notes_on_the_results": {"on_the_method": {"known_error": "We have no test on such salts of divalent manganese, and in our tests on ten ionic halides without moments, to which it gave 4 to 6 eV, HSE06 was 1.1 to 2.6 eV narrower than the measured band gap."}}, "run_times": {"this_property": ["HSE06 single point with band energies (52 atoms, 8 k-points, bands at 4 k-points, spin-polarised): 79 s on 32 vCPUs (Intel Xeon)."]}}